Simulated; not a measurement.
{"formula": "Zn2PdF8", "space_group": "C2/m", "property": "point defect", "of": {"defect": "F vacancy", "site": ["F", "4i", 0.4025, 0, 0.7369]}, "method": {"name": "r²SCAN supercell at one k-point, searched from several starting structures in PBEsol, corrected for its size, and set against HSE06's band edges", "program": "VASP 6.6.1, with our DFT code for the band edges and the permittivity, and pydefect 0.10.1 for the correction", "known_error": "Seven anion vacancies' levels were 0.6 eV from measured ones on average; formation energies were 0.5 eV off for Schottky and Frenkel pairs, nearly all in halides, and a like calculation of neutral oxygen vacancies was 0.8 eV off."}, "notes": ["The remaining notes are on the crystal's structure and ground state.", "In our tests on compounds of Rh, Ir, Pd, Pt or Au with oxygen or a halogen, the gap in r²SCAN was typically 30 to 50% narrower than HSE06's, which may itself be too wide."], "caution": "Some of these results are doubtful; see the notes after them.", "values": {"stable_charges": null, "transition_levels": null, "formation_energy_with_fermi_level_at_valence_band_top_eV": null, "formation_energy_with_fermi_level_in_mid_gap_eV": null}, "structure": {"cell": {"a": 9.19, "b": 6.773, "c": 4.188, "beta": 91.94}, "sites": [["Zn", "4i", 0.3791, 0, 0.2353], ["Pd", "2a", 0, 0, 0], ["F", "4i", 0.1687, 0, 0.2823], ["F", "4i", 0.4025, 0, 0.7369], ["F", "8j", 0.103, 0.2026, 0.7774]], "relaxed_in": "r²SCAN", "starting_structure": "a calculated one from the Alexandria database"}, "ground_state": {"method": "r²SCAN", "program": "our DFT code", "energy_above_hull_meV_per_atom": 58, "magnetic_order": "none"}, "notes_on_the_results": {"notes": ["Charges from +1 to −1 were calculated, in a supercell of 88 atoms whose images lie 10.8 Å apart. There, at one mean-value k-point, away from Γ, VASP relaxed eight defect structures with PBEsol, and then, with r²SCAN, the best at each charge that the defect held. A relaxation stops, often at its first step in the second functional, once it is predicted to gain under 4 meV more in the first or 8 meV in the second, and that gain is counted. One that runs out of steps may have up to 50 meV left. The size correction (after Kumagai and Oba) uses a static permittivity of 5.8 to 12.1 by axis. Of three sites it is on the one that is lowest at a charge of +1, by 0.85 and 0.92 eV in PBEsol. Its other charges were started only there, and on another site its levels may differ.", "The band edges are HSE06's, by our DFT code, 3.7 eV apart. Aligned by the mean electrostatic potential, HSE06's valence-band top lies 1.30 eV below r²SCAN's, and its conduction-band bottom 0.45 eV above r²SCAN's, whose gap is 1.97 eV with the supercell's settings. Unless it is said below, a deep level stays put while those edges move, so its depth changes by that edge's shift.", "The defect's levels aren't settled, since at a charge of −1 a run didn't finish or didn't settle.", "The study goes on without counting those runs of the defect, so none of the numbers below is settled. That leaves no calculated state at a charge of −1, though one there may be stable. It may lie far lower, so any formation energy below may be far too high, and any charge beyond those that were calculated is a guess. As the Fermi level rises through the gap, the defect's charge goes from +1 to 0. (+1/0) lies 2.38 eV above the valence-band top and 1.33 eV below the conduction-band bottom: its electron traps itself on a single Pd (one with 6 F neighbours). That comes from the closed shell's own orbital, counted from the band edge, which avoids the self-interaction that spreads such a carrier. This level moves with that edge, so HSE06's shift is no part of its depth.", "At a charge of +1, its 3 nearest Zn (at first 2.01 to 2.11 Å away) move about 0.25 Å outwards. At a charge of 0 the defect has the trapped electron. 54% of its orbital is on one Pd, with 24% in all on two F nearby. The Pd's 6 bonds to F, of 1.92 to 1.94 Å, lengthen by between 0.00 and 0.17 Å.", "Formation energy, not settled: 0.39 eV with the Fermi level in mid-gap (−1.47 eV at the valence-band top and 0.91 eV at the conduction-band bottom), under the conditions of growth that favour the defect most, with a chemical potential, counted from the element at 0 K, of −1.51 eV for F, in equilibrium with solid ZnF₂ from the Materials Project, solid ZnPdF₆ from the Materials Project and solid PdF₃ from our own calculations. Under the conditions that favour it least, it costs 0.42 eV more. Where the energy is below zero, the defect would form until it had moved the Fermi level. These energies put the crystal 58 meV per atom above its competing phases of other formulas, so it is taken as level with them, which narrows the chemical potentials' range or fixes them.", "At a charge of 0 the defect can capture a hole from the valence-band top, which frees 2.38 eV. Its luminescence isn't settled, since its levels aren't, so these numbers are only for information. The atoms then move, by 2.1 amu^½ Å in mass-weighted distance, and give 0.91 eV to phonons, so the emission peaks at 1.48 eV. Of that relaxation, 0.34 eV is the correction for the cell's size, mostly for the ions' polarisation beyond it. The motion and its forces are only those within the cell. By the forces that set off that motion, the phonons' mean energy is 49 meV, and so the Huang–Rhys factor is 19. That makes the band 0.50 eV wide at half its height in the cold, and 0.58 eV at 300 K. The two states' parabolas cross 0.60 eV up, which is the classical barrier to capture without light. Any error in HSE06's gap passes into these energies.", "At a charge of −1 at least one starting structure didn't settle, or rearranged the whole cell, and is left out."]}, "run_times": {"this_property": ["Our DFT code, r²SCAN single point (11 atoms, 80 k-points): 10 s on 4 vCPUs (Intel Xeon).", "Our DFT code, HSE06 single point with band energies (11 atoms, 80 k-points, bands at 5 k-points): 2.1 min on 16 vCPUs (Intel Xeon).", "Our DFT code, r²SCAN single point with band energies (11 atoms, 147 k-points, bands at 4 k-points): 9 s on 4 vCPUs (Intel Xeon).", "Our DFT code, r²SCAN DFPT Γ-point phonons, permittivity and Born charges with their ground state (11 atoms, 120 k-points, further k-points of its own for the field's response): 27 s on 16 vCPUs (Intel Xeon).", "pydefect, finite-size charge corrections, 12 runs: 2 to 4 s each on 4 vCPUs, summing to 30 s.", "Its runs, timed or not, include those on the perfect crystal, and any on an element, but not those behind its hull of competing phases."]}}